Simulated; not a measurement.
{"formula": "Sc5Rh", "space_group": "C2/m", "property": "surface energy and work function", "of": {"face": "(2 0 -1)", "terminations": ["Sc, with Sc at 0.52 Å and Sc at 2.37 Å beneath it as cut", "Sc, with Sc at 1.86 Å and Rh at 2.06 Å beneath it as cut"]}, "method": {"name": "r²SCAN on a slab", "program": "dft", "known_error": "In our r²SCAN tests on four faces of Fe and Ni, work functions were 0.25 to 1.0 eV too low, and Fe's mean surface energy matched measurement; other magnets' are untested."}, "notes": ["The slab was started in the crystal's magnetic order, and no other was tried at the face.", "The surface stress is rough: in our test on one face of a metal, it went from 0.8 to 1.9 N/m with the mesh and the thickness.", "The moments are sizes, for each element's outermost atoms, however deep those lie. Each is within a sphere whose radius is about 0.4 of its atom's shortest bond, so a change in that bond at the face changes the value by that alone.", "The cut breaks 42.7 Sc–Sc (3.10 to 3.43 Å) bonds per nm², for the two new faces together.", "The slab's two sides differ, so its energy and stress are their means, and any pair of numbers is in the order of the terminations.", "The slab is bare and stoichiometric. A learned potential (PET-OMat) chose its cut and starting positions, from which r²SCAN relaxed it, with its middle held. A reconstruction may have been missed, and no other thickness was tried."], "caution": "The crystal's structure or ground state is in some doubt; see the notes after the results.", "structure": {"cell": {"a": 11.108, "b": 3.377, "c": 7.592, "beta": 111.1}, "sites": [["Sc", "2a", 0, 0, 0], ["Sc", "4i", 0.3304, 0, 0.2005], ["Sc", "4i", 0.3649, 0, 0.629], ["Rh", "2c", 0, 0, 0.5]], "relaxed_in": "r²SCAN", "starting_structure": "a calculated one from the Alexandria database", "slab": {"atoms": 24, "thickness_A": 10.3, "surface_cell": {"a": 3.38, "b": 15.25, "gamma": 90.0}}}, "values": {"mean_surface_energy_J_per_m2": 1.36, "work_function_eV": [3.14, 3.05], "mean_tensile_surface_stress_averaged_over_directions_N_per_m": 1.2, "outer_atoms_move_out_from_slab_middle_A": [{"Sc": -0.23}, {"Sc": -0.11}], "moment_within_spheres_of_topmost_atoms_μB": [{"Sc": 0.53}, {"Sc": 0.03}], "their_moment_within_spheres_in_the_crystal_μB": [{"Sc": 0.43}, {"Sc": 0.08}]}, "ground_state": {"method": "r²SCAN", "program": "dft", "energy_above_hull_meV_per_atom": 58, "magnetic_order": "antiferromagnetic"}, "notes_on_the_results": {"notes": ["Another cut of this face gives 1.36 J/m².", "The remaining notes are on the crystal's structure and ground state.", "DFT often gives a metal weak moments that the real one lacks, so this one's may not be real."]}, "run_times": {"this_property": ["The learned potential PET-OMat, first guess at the structure, which DFT may not use (12 atoms): 8 s on 4 vCPUs (Intel Xeon).", "The learned potential PET-OMat, screening and relaxations of candidate slabs, 3 runs (at most 96 atoms): from 42 s (1 face) to 3.9 min (14 faces) on 16 vCPUs, summing to 5.6 min.", "r²SCAN relaxation in a fixed cell, 6 runs (spin-polarised, cell with vacuum): from 1.8 min (12 atoms, 121 k-points, 5 steps) to 9.8 min (24 atoms, 33 k-points, 5 steps) on 16 vCPUs, summing to 35 min.", "r²SCAN single point, 9 runs (spin-polarised): from 1.7 min (24 atoms, 80 k-points, cell with vacuum) to 7.5 min (24 atoms, 64 k-points, cell with vacuum) on 16 vCPUs, summing to 35 min.", "Together these used 20 vCPU-hours.", "These runs were for 5 cuts of its faces together."]}}